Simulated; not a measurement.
{"formula": "Bi2Ge2Se5", "space_group": "P-3m1", "property": "point defect", "of": {"defect": "Bi vacancy"}, "method": {"name": "HSE06 supercell at one k-point, with the atoms held where r²SCAN+rVV10 left them after a search in PBEsol, and corrected for its size", "program": "VASP 6.6.1, with our DFT code for the band gap and the permittivities, our DFT code for the step to the valence-band top, and pydefect 0.10.1 for the correction", "known_error": "This sort of defect wasn't checked systematically, but donors' levels deeper than 0.1 eV were 0.3 eV from measured ones on average, and anion vacancies' 0.5 eV. Any check of this hybrid's levels against measurement, here or in the notes, used r²SCAN's step from the supercell's highest filled level to the valence-band top. None was repeated with the hybrid's own step, which is used here. That step is calculated in our DFT code, and is taken to be the same in VASP."}, "notes": ["At a charge of −1 or above, the vacancy's holes can bond the anions around it in many ways. So further starting structures brought those anions together, or moved one towards the empty site. The most promising new structures, if any, were also relaxed in r²SCAN+rVV10, and count where it finds them clearly lower. A still lower one isn't ruled out.", "Only the nearest neighbours are listed, so longer bonds may be left out.", "The remaining notes are on the crystal's structure and ground state.", "The ground state's two gaps alone don't show whether spin–orbit coupling has inverted the bands.", "Without spin–orbit coupling, the gap in r²SCAN+rVV10 of a compound of Pb, Bi or Po can be far wider than the real one, as it is in PbTe and Bi₂Te₃.", "With spin–orbit coupling a gap in r²SCAN+rVV10 is usually too narrow, unless the bands are inverted, so it needn't be nearer the real one than the gap without."], "caution": "Some of these results are doubtful; see the notes after them.", "values": {"host_band_gap_eV": 0.79, "stable_charges": [1, -3], "further_charges_may_be_stable": true, "transition_levels": [{"charges": "+1/-3", "above_valence_band_eV": 0.06, "below_conduction_band_eV": 0.73}]}, "structure": {"cell": {"a": 4.061, "c": 16.313}, "sites": [["Bi", "2c", 0, 0, 0.3151], ["Ge", "2d", "1/3", "2/3", 0.0974], ["Se", "1a", 0, 0, 0], ["Se", "2d", "1/3", "2/3", 0.4128], ["Se", "2d", "1/3", "2/3", 0.8072]], "relaxed_in": "r²SCAN+rVV10", "starting_structure": "a calculated one, made by putting other elements into a structure from the Materials Project or the Crystallography Open Database and relaxing it with the learned potential PET-OMat"}, "ground_state": {"method": "r²SCAN+rVV10", "program": "our DFT code", "energy_above_hull_meV_per_atom": 41, "magnetic_order": "none"}, "notes_on_the_results": {"notes": ["By its imaginary polar vibration the perfect crystal would distort at 0 K, and these numbers are for the undistorted form.", "Charges from +1 to −3 were calculated, in a supercell of 63 atoms whose images lie 10.7 Å apart. There, at one mean-value k-point, away from Γ, VASP relaxed 24 defect structures with PBEsol, and then, with r²SCAN+rVV10, the best at each charge that the defect held. A relaxation stops, often at its first step in the second functional, once it is predicted to gain under 4 meV more in the first or 8 meV in the second, and that gain is counted. One that runs out of steps may have up to 50 meV left. The size correction (after Kumagai and Oba) uses a static permittivity taken as 26 to over 200 by axis. In our DFT code's perturbation theory with r²SCAN a polar vibration is imaginary, at 70i cm⁻¹, so the crystal has no static permittivity of its own, and that vibration is taken as real and very soft.", "VASP then ran HSE06 on three of the defect's structures and on the perfect cell, with the atoms held. Those are the states that were stable in r²SCAN or might become so, and the hybrid hasn't tested any other charge. The valence-band top is the perfect cell's highest level, moved by HSE06's own step from its k-point to the true top, and the gap of 0.8 eV is HSE06's by our DFT code. These values leave out spin–orbit coupling, which narrows the ground state's gap by 0.37 eV. The step from the perfect cell's highest filled level to the valence-band top is 0.19 eV, by two HSE06 runs in our DFT code on r²SCAN+rVV10's structures: the perfect supercell at its one k-point, and the crystal's own cell on a k-mesh. Having only one k-point shifts that level, usually downwards through the exact exchange, and counting the step from it cancels that error.", "A hybrid can put a charge's structures and spins in another order than r²SCAN+rVV10 does, and tends to favour bonds between anions. So any other one that r²SCAN+rVV10 had relaxed was to be repeated too, if by r²SCAN+rVV10's differences of energy it would come within 0.2 eV of being stable in HSE06, within 0.5 eV at a charge that HSE06 hadn't yet run, or within 0.8 eV where it has more such bonds than r²SCAN+rVV10's choice. None came so near.", "As the Fermi level rises through the gap, the defect's charge goes from +1 to −3. (+1/−3) lies 0.06 eV above the valence-band top and 0.73 eV below the conduction-band bottom. It takes more than one electron at once (negative U), and there the charge 0 lies 0.17 eV higher by a hydrogen-like estimate, −1 lies 0.11 eV higher by a hydrogen-like estimate and −2 lies 0.05 eV higher by a hydrogen-like estimate.", "Counting from the valence-band top, the study from r²SCAN+rVV10's energies, in the same gap, has (0/−1) shallow, under 0.01 eV from the valence-band top by a hydrogen-like model; (−1/−2) shallow, under 0.01 eV from the valence-band top by a hydrogen-like model; (−2/−3) shallow, under 0.01 eV from the valence-band top by a hydrogen-like model.", "At a charge of −3, its 6 nearest Se (at first 2.84 to 3.08 Å away) move about 0.05 Å inwards. At a charge of +1, one Se atom nearby moves 2.6 Å, into the empty site, and then has 2 Se at 2.40 Å.", "In HSE06 some of the charge is in a band at a charge of −2, so that state is left out.", "A charge of 0, −1 or −2 came out stable in r²SCAN, and here its energy is only an estimate, so the level that skips it may be false.", "The level (+1/−3) lies so near the valence-band top that the charge +1 may not be stable."]}, "run_times": {"this_property": ["Our DFT code, r²SCAN single point, 2 runs (9 atoms): 10 s (72 k-points) and 11 s (225 k-points) on 4 vCPUs (AMD EPYC).", "Our DFT code, r²SCAN single point with band energies (9 atoms, 144 k-points, bands at 95 k-points): 12 s on 16 vCPUs (AMD EPYC).", "Our DFT code, r²SCAN single point with band energies, 2 runs (9 atoms, 144 k-points): 12 s (bands at 20 k-points) and 13 s (bands at 15 k-points) on 4 vCPUs (AMD EPYC).", "Our DFT code, HSE06 single point with band energies (9 atoms, 98 k-points, bands at 5 k-points): 2.2 min on 16 vCPUs (Intel Xeon).", "Our DFT code, r²SCAN single point with band energies (9 atoms, 98 k-points, bands at 4 k-points): 7 s on 4 vCPUs (Intel Xeon 6975P-C).", "Our DFT code, r²SCAN DFPT Γ-point phonons, permittivity and Born charges with their ground state (9 atoms, 225 k-points, 1,152-point k-mesh for the density and further k-points of its own for the field's response): 9 s on one H100 GPU.", "pydefect, finite-size charge corrections, 28 runs: 2 to 4 s each on 4 vCPUs, summing to 64 s.", "Our DFT code, HSE06 single point of the perfect supercell for the step to the valence-band top (63 atoms, 1 k-point): 61 s on 16 vCPUs (Intel Xeon).", "Our DFT code, HSE06 single point with band edges for the step to the valence-band top (9 atoms, 98 k-points): 29 s on 16 vCPUs (Intel Xeon).", "Its runs, timed or not, include those on the perfect crystal, and the semilocal search for the defect's structures."]}}